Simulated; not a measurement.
{"formula": "YIrSn", "space_group": "Pnma", "property": "surface energy and work function", "of": {"face": "(0 0 1)", "termination": "Y, with Ir at 0.69 Å beneath it as cut"}, "method": {"name": "r²SCAN on a slab", "program": "dft", "known_error": "In our r²SCAN tests, work functions were 0.2 eV too low on average and up to 0.7 (37 faces of 16 crystals), and five elements' mean surface energies within 21% of measurement; compounds' are untested."}, "notes": ["The surface stress is rough: in our test on one face of a metal, it went from 0.8 to 1.9 N/m with the mesh and the thickness.", "The cut breaks 18.8 Y–Sn (3.23 to 3.24 Å), 12.6 Y–Ir (3.18 Å), 6.3 Ir–Sn (2.69 Å) and 6.3 Y–Y (3.63 Å) bonds per nm², for the two new faces together.", "The slab is bare and stoichiometric. A learned potential (PET-OMat) chose its cut and starting positions, from which r²SCAN relaxed it. A reconstruction may have been missed, and no other thickness was tried.", "The values leave out spin–orbit coupling."], "structure": {"cell": {"a": 6.998, "b": 4.549, "c": 7.995}, "sites": [["Y", "4c", 0.0204, 0.25, 0.1888], ["Ir", "4c", 0.2705, 0.25, 0.8973], ["Sn", "4c", 0.1654, 0.25, 0.5739]], "relaxed_in": "r²SCAN", "starting_structure": "a calculated one from the Materials Project", "slab": {"atoms": 24, "thickness_A": 16.0, "surface_cell": {"a": 4.55, "b": 7.0, "gamma": 90.0}}}, "values": {"surface_energy_J_per_m2": 1.44, "work_function_eV": 3.35, "tensile_surface_stress_averaged_over_directions_N_per_m": 1.5, "outer_atoms_move_out_from_slab_middle_A": {"Y": -0.24}}, "ground_state": {"method": "r²SCAN", "program": "dft", "energy_above_hull_meV_per_atom": 0, "magnetic_order": "none"}, "run_times": {"this_property": ["The learned potential PET-OMat, first guess at the structure, which DFT may not use (12 atoms): 8 s on 4 vCPUs (AMD EPYC).", "The learned potential PET-OMat, screening and relaxations of candidate slabs, 3 runs (at most 112 atoms): from 41 s (1 face) to 3.6 min (13 faces) on 16 vCPUs (AMD EPYC), summing to 5.0 min.", "r²SCAN relaxation in a fixed cell, 3 runs (cell with vacuum): from 29 s (24 atoms, 40 k-points, 5 steps) to 74 s (48 atoms, 20 k-points, 5 steps) on 16 vCPUs (AMD EPYC), summing to 2.7 min.", "r²SCAN single point, 6 runs: from 21 s (12 atoms, 864 k-points) to 48 s (48 atoms, 35 k-points, cell with vacuum) on 16 vCPUs (AMD EPYC), summing to 3.3 min.", "Together these used 2.9 vCPU-hours.", "These runs were for 3 cuts of its faces together."]}}